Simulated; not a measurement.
{"formula": "TiCrSi", "space_group": "P-62m", "property": "relaxed structure and formation energy", "method": {"name": "r²SCAN", "program": "dft", "known_error": "On magnetic metals in our tests, it missed measured formation enthalpies by 0.08 eV per atom and volumes by 2% on average. Its competing phases and elements may have used one too. Put on one zero, their energies agreed within 0.13 meV per atom in nine of ten, but about one magnetic run in fifty ended in another state."}, "notes": ["A learned potential took the relaxation's first steps, and DFT finished it. No distortion of lower symmetry was looked for, except any that an order of spins or orbitals brings, so the crystal may be unstable against one.", "The hull is built from a list of measured and predicted phases of these elements, in the same method. Most of those were relaxed by a learned potential and then loosely by DFT, which in a few left the potential's cell as it was.", "In our tests the cohesive energies of 22 transition metals missed by 0.4 eV per atom on average, and a compound carries its elements' errors in proportion.", "The states at the Fermi level are averaged over about 0.1 eV.", "A label such as Si1 counts that element's sites, in the structure's order.", "The formation energy is relative to ω-Ti (lower in r²SCAN than its usual form), antiferromagnetic bcc Cr and diamond Si.", "r²SCAN puts the magnetic metals Cr, Fe and Co too low in energy beside many of their compounds, so one that has been made can seem unstable, most of all where that element is among its competing phases. In our tests, the formation energies of CoSb, Co₂P, Zr₂Co, HfCo₂, FeGe, FeSi and Cr₃Si lay about 0.1 to 0.2 eV per atom above measured ones, but those of Pt's alloys with Cr or Fe (CrPt₃, FePt, FePt₃ and Fe₃Pt) lay about as far below.", "r²SCAN can give a metal moments that are too large, or that the real one lacks, and can choose the wrong order."], "values": {"formation_energy_eV_per_atom": -0.551, "energy_above_hull_meV_per_atom": 1, "cohesive_energy_eV_per_atom": 4.83, "band_gap_eV": 0.0, "states_at_fermi_level_per_eV_per_atom": 0.32, "unenhanced_sommerfeld_coefficient_mJ_per_K2_per_mol_of_atoms": 0.76, "density_g_per_cm3": 5.11, "volume_Å3_per_atom": 13.85, "magnetic_order": "ferromagnetic", "kind_of_order_is_decided_in_this_method": true, "net_moment_μB_per_formula_unit": 1.28, "dimensions_of_bonding": 3, "is_polar": false, "nearest_neighbours_Å": {"Cr–Si": 2.36, "Ti–Si": 2.6}, "neighbours": {"Ti": "5 Si (4 at 2.60 and 1 at 2.68 Å), 6 Cr (2 at 2.78 and 4 at 2.87 Å) and 2 Ti at 3.32 Å", "Cr": "4 Si (2 at 2.36 and 2 at 2.50 Å), 6 Ti (2 at 2.78 and 4 at 2.87 Å) and 2 Cr at 2.90 Å", "Si1": "6 Cr at 2.36 Å and 3 Ti at 2.68 Å", "Si2": "3 Cr at 2.50 Å and 6 Ti at 2.60 Å"}, "shortest_distances_of_other_pairs_Å": {"Si–Si": 3.32}, "lowest_mixture_of_other_formulas": [{"formula": "Ti3Cr2Si3", "space_group": "P6_3/mcm", "share_of_atoms": 0.889, "formation_energy_eV_per_atom": -0.621, "structure_is_by_analogy": true}, {"formula": "Cr", "share_of_atoms": 0.111}], "energy_above_that_mixture_meV_per_atom": 1}, "structure": {"cell": {"a": 6.585, "c": 3.319}, "sites": [["Ti", "3f", 0.4066, 0, 0], ["Cr", "3g", 0.7456, 0, 0.5], ["Si", "1a", 0, 0, 0], ["Si", "2d", "1/3", "2/3", 0.5]], "relaxed_in": "r²SCAN", "before_relaxation": {"source": "a calculated one from the Open Quantum Materials Database", "space_group": "P-62m", "cell": {"a": 6.599, "c": 3.275}, "sites": [["Ti", "3f", 0.4037, 0, 0], ["Cr", "3g", 0.7421, 0, 0.5], ["Si", "1a", 0, 0, 0], ["Si", "2d", "1/3", "2/3", 0.5]]}}, "notes_on_the_results": {"notes": ["Another structure of this formula, one built by analogy with a form of HfCrSi, in space group Pnma, lies 9 meV per atom above the crystal."]}, "run_times": {"relaxation_and_ground_state": ["The learned potential PET-OMat, first guess at the structure, which DFT may not use (9 atoms): 9 s on 4 vCPUs (Intel Xeon).", "r²SCAN single point, 5 runs (9 atoms, spin-polarised): from 27 s (112 k-points) to 7.0 min (432 k-points, light settings) on 4 vCPUs (AMD EPYC), summing to 9.8 min.", "r²SCAN single point, 2 runs (18 atoms, 216 k-points, spin-polarised, light settings): 4.0 to 4.8 min each on 16 vCPUs (AMD EPYC).", "r²SCAN relaxation, 4 runs (spin-polarised): from 17 s (9 atoms, 432 k-points, 6 steps) to 38 s (18 atoms, 144 k-points, 5 steps) on 16 vCPUs (AMD EPYC), summing to 1.9 min.", "r²SCAN single point, 4 runs (9 atoms): from 12 s (432 k-points, light settings) to 39 s (960 k-points, spin-polarised) on 4 vCPUs (AMD EPYC), summing to 1.8 min.", "r²SCAN single point, 11 runs (18 atoms, spin-polarised): from 17 s (216 k-points, light settings) to 48 s (396 k-points) on 16 vCPUs (AMD EPYC), summing to 4.9 min.", "r²SCAN relaxation, with its SCF unconverged (18 atoms, 144 k-points, spin-polarised, 3 steps): 8.1 min on 16 vCPUs (AMD EPYC).", "r²SCAN relaxation (18 atoms, 144 k-points, spin-polarised, 10 steps): 31 min on 16 vCPUs (AMD EPYC).", "r²SCAN single point with band energies (9 atoms, 960 k-points, bands at 162 k-points, spin-polarised): 21 s on 16 vCPUs (AMD EPYC).", "Together these used 15 vCPU-hours."]}}